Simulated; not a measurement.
{"formula": "Ag5Br2F5", "space_group": "P-1", "property": "effective masses", "method": {"name": "r²SCAN without spin–orbit coupling or phonons, as the bare bands' conductivity masses, averaged over each edge's carriers at 300 K", "program": "The DFT code and BoltzTraP2 26.3.1", "known_error": "We have no test on magnets or on bands as narrow as its holes', whose masses depend strongly on the functional, and whose real carriers often hop as small polarons."}, "notes": ["A carrier's mass is the harmonic mean over directions.", "The distance to the next band is the least at one k-point, among the states within 0.1 eV of the edge.", "The moments are held in their order, which a real crystal may have lost at 300 K. Another order, even of nearly the same energy, can halve or double a heavy mass.", "The remaining notes are on the crystal's structure and ground state.", "r²SCAN can choose the wrong magnetic order, or give one to a crystal that really has none."], "caution": "Some of these results are doubtful; see the notes after them.", "structure": {"cell": {"a": 3.681, "b": 5.66, "c": 10.65, "alpha": 102.78, "beta": 100.78, "gamma": 82.27}, "sites": [["Ag", "1a", 0, 0, 0], ["Ag", "2i", 0.1828, 0.4741, 0.8276], ["Ag", "2i", 0.3141, 0.2358, 0.4396], ["Br", "2i", 0.2516, 0.9046, 0.2267], ["F", "1b", 0, 0, 0.5], ["F", "2i", 0.3307, 0.3094, 0.0552], ["F", "2i", 0.328, 0.5352, 0.6196]], "relaxed_in": "r²SCAN", "starting_structure": "a calculated one from the Alexandria database"}, "values": {"electron_mass_mₑ": 2.9, "electron_masses_by_direction_mₑ": {"at 10° from c": 1.3, "at 13° from [110]": 4.8, "at 20° from the normal to the bc plane": 23}, "electron_density_of_states_mass_mₑ": 5.6, "effective_density_of_conduction_states_at_300_K_per_cm3": 3.4e+20, "distance_to_the_next_conduction_band_of_its_spin_eV": 0.07, "hole_mass_mₑ": 3.4, "hole_masses_by_direction_mₑ": {"at 18° from c": 2.1, "at 34° from the normal to the bc plane": 3.9, "at 6° from [1−10]": 6.8}, "hole_density_of_states_mass_mₑ": 8.0, "effective_density_of_valence_states_at_300_K_per_cm3": 5.7e+20, "distance_to_the_next_valence_band_of_its_spin_eV": 0.0}, "ground_state": {"method": "r²SCAN", "program": "dft", "energy_above_hull_meV_per_atom": 29, "magnetic_order": "antiferromagnetic"}, "notes_on_the_results": {"notes": ["HSE06 puts a band edge in another valley, so the masses may differ from these.", "The gap of these bands, 0.13 eV, is well under HSE06's, 0.55, so their edges may be other states than the real ones, or have other shapes.", "The magnetic cell is twice as large as the crystal's primitive cell. That folds the bands, so the next band can be the same one, brought from another wavevector.", "The remaining notes are on the crystal's structure and ground state.", "The crystal's relaxation moved far from the starting structure.", "In r²SCAN, a gap as narrow as this crystal's is often half the real one, or less."]}, "run_times": {"this_property": ["r²SCAN single point with band energies, 10 runs (24 atoms, 224 k-points, spin-polarised): from 73 s (bands at 135 k-points) to 3.7 min (bands at 160 k-points) on 16 vCPUs, summing to 21 min.", "BoltzTraP2, band interpolation and Boltzmann transport (24 atoms, 14 bands, 601 irreducible k-points): 9 s on 4 vCPUs (Intel Xeon).", "Together these used 5.7 vCPU-hours."]}}